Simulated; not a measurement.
{"formula": "La18Co28In3", "space_group": "I4/mmm", "property": "orbital make-up of the electronic states", "method": {"name": "r²SCAN, with Löwdin's projections of the states", "program": "our DFT code", "known_error": "In our tests on 61 crystals, our DFT code and VASP agreed within 0.05 eV on a centre and 1 point on a share nine times in ten, but another choice of orbitals often changes a share by 10 to 60% of itself, and typically moves a centre by 0.1 eV, or by 0.3 for an early metal's d and 0.7 for a metal's p."}, "notes": ["Our DFT code projects the states on free atoms' orbitals, made orthogonal by Löwdin's method, and our own script averages over energy, so counts and shares are approximate.", "A shell's centre is the mean energy of the middle 80% of its filled states, over all its element's atoms, and its marks are the means around their 10% and 90% points. Its count includes its share of the bonds, so a formally empty shell has one too.", "Energies are from the Fermi level, and states are counted down to −12 eV, or −17 for La 5d, In 5s and In 5p. A shell may have gaps between its marks, so its centre is a mean and needn't be a level. Weight in a distant band can pull a mark far out, and the centre too.", "Densities of states are of both spins, and are converged to about 5%, except beside narrow peaks and in dips. Those at the Fermi level are averaged over about 0.1 eV, so beside a steep edge they take in its tail.", "The rest of the states lies in shells that aren't named, such as most elements' outer s, or in no orbital, as between the atoms. Most metals' empty p shells aren't projected on, so their neighbours' counts and shares take in part of that weight.", "The d shell of La is wide enough to take in part of the neighbours' states, so its weight in the filled states and at the Fermi level can be too high.", "The f shell of La is empty in the free atom, so its count is mixed in from other states, and its weight in the filled states and at the Fermi level depends much on the projection.", "These states are calculated without spin–orbit coupling, which would split In 5p.", "The remaining notes are on the crystal's structure and ground state.", "r²SCAN puts the magnetic metals Cr, Fe and Co too low in energy beside many of their compounds, so one that has been made can seem unstable, most of all where that element is among its competing phases.", "r²SCAN can give a metal moments that are too large, or that the real one lacks, and can choose the wrong order."], "structure": {"cell": {"a": 14.485, "c": 9.585}, "sites": [["La", "4c", 0, 0.5, 0], ["La", "8i", 0.2395, 0, 0], ["La", "8j", 0.2731, 0.5, 0], ["La", "16m", 0.1634, 0.1634, 0.2381], ["Co", "8h", 0.2546, 0.2546, 0], ["Co", "16n", 0, 0.3594, 0.2504], ["Co", "32o", 0.1447, 0.3515, 0.376], ["In", "2a", 0, 0, 0], ["In", "4e", 0, 0, 0.3305]], "relaxed_in": "r²SCAN", "starting_structure": "a calculated one from the Materials Project"}, "values": {"filled_shells": {"La 5d": {"electrons_per_atom": 2.4, "centre_eV": -2.12, "lower_mark_eV": -4.5, "upper_mark_eV": -0.4}, "La 4f": {"electrons_per_atom": 0.2, "centre_eV": -1.56, "lower_mark_eV": -3.5, "upper_mark_eV": -0.3}, "Co 3d": {"electrons_per_atom": 7.7, "centre_eV": -2.45, "lower_mark_eV": -4.0, "upper_mark_eV": -1.0}, "In 5s": {"electrons_per_atom": 1.2, "centre_eV": -5.15, "lower_mark_eV": -6.5, "upper_mark_eV": -2.5}, "In 5p": {"electrons_per_atom": 2.1, "centre_eV": -1.4, "lower_mark_eV": -4.4, "upper_mark_eV": -0.3}}, "states_at_the_fermi_level_per_eV_per_atom": 0.61, "mean_states_per_eV_per_atom_in_ranges_from_the_fermi_level": {"−1.5 to 0 eV": 0.96, "−0.3 to 0 eV": 0.62, "0 to 0.3 eV": 0.81, "0 to 1.5 eV": 1.14}, "shares_at_the_fermi_level_percent": {"Co 3d": 41, "La 5d": 33, "In 5p": 5, "La 4f": 5, "the rest": 16}, "states_at_the_fermi_level_per_eV_per_atom_of_its_element": {"La 5d": 0.54, "La 4f": 0.08, "Co 3d": 0.44, "In 5s": 0.026, "In 5p": 0.54}}, "ground_state": {"method": "r²SCAN", "program": "our DFT code", "energy_above_hull_meV_per_atom": 33, "magnetic_order": "ferromagnetic"}, "notes_on_the_results": {"notes": ["Within 1.5 eV of the Fermi level the density of states, per eV and atom and averaged over about 0.1 eV, is highest (1.55) at the lower end of that range. Within 1.5 eV of the Fermi level it is lowest (0.60) at −0.10 eV."]}, "run_times": {"this_property": ["Our DFT code, r²SCAN single point with density of states (49 atoms, 5×5×5 k-mesh, 9×9×9 k-mesh for the density of states, spin-polarised): 25 min on 16 vCPUs (AMD EPYC)."]}}